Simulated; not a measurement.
{"material": "amorphous Sn₅₇Ga₃₃Zn₁₀ oxide", "nominal_atomic_percent": {"Ga": 12.07, "O": 63.44, "Sn": 20.84, "Zn": 3.66}, "how_its_cells_were_made": "The learned potential PET-MAD-S 1.6 cooled 6 melts of about 100 atoms (starting temperature 3200 to 3700 K) at 71 to 81 K/ps, with its pressure corrected to DFT's, to 45% of their starting temperature, and then to 300 K in a few ps. VASP, in r²SCAN+rVV10 without spin, then relaxed each glass's atoms and volume at 0 K. Springs kept the hot anions from pairing. So fast a quench leaves more disorder than a real glass has, and the composition may really crystallise or unmix.", "cell": "Number 4 of 6. One cell's values scatter about the glass's.", "atoms_in_the_cell": {"Ga": 12, "O": 64, "Sn": 21, "Zn": 4}, "structure": {"method": "A learned potential's quench, last relaxed in r²SCAN+rVV10 by our DFT code.", "cubic_cell_side_angstrom": 10.814, "positions_angstrom": {"Ga": [[9.94, 5.99, 8.99], [0.45, 9.12, 2.95], [1.58, 0.84, 9.39], [6.96, 2.36, 7.01], [8.63, 8.37, 7.87], [2.3, 0.51, 3.47], [9.12, 7.45, 4.54], [9.1, 1.17, 4.0], [7.56, 9.43, 2.71], [0.37, 6.17, 6.22], [5.04, 4.48, 6.23], [9.26, 4.42, 4.24]], "O": [[8.74, 1.78, 10.52], [5.19, 9.64, 4.12], [0.51, 0.19, 2.66], [3.85, 8.25, 6.25], [9.41, 7.3, 6.5], [2.44, 9.93, 9.67], [0.28, 1.75, 8.15], [9.38, 4.94, 10.37], [4.98, 2.21, 10.6], [10.69, 0.11, 9.99], [0.9, 6.5, 0.41], [2.21, 5.7, 5.45], [4.36, 10.67, 7.47], [7.44, 8.16, 4.05], [3.85, 8.0, 0.68], [1.18, 8.02, 6.45], [4.83, 2.64, 7.18], [4.93, 8.47, 8.7], [2.44, 1.35, 0.35], [6.51, 0.99, 5.88], [2.43, 7.4, 8.95], [6.95, 8.94, 6.76], [3.25, 10.31, 2.13], [1.78, 9.72, 4.46], [4.37, 3.94, 4.65], [0.49, 5.41, 7.97], [7.14, 1.02, 8.5], [6.81, 4.0, 6.27], [8.78, 9.87, 1.3], [8.83, 2.52, 7.45], [7.54, 9.09, 9.31], [3.91, 4.98, 7.88], [9.57, 10.04, 7.49], [1.9, 7.76, 2.87], [8.87, 2.76, 4.81], [1.82, 10.6, 7.1], [10.02, 7.83, 9.33], [7.73, 7.16, 0.36], [5.57, 6.34, 10.05], [6.09, 8.87, 1.72], [0.26, 2.7, 0.57], [9.25, 1.86, 2.27], [3.66, 0.98, 4.77], [8.12, 6.13, 8.42], [2.26, 2.36, 2.98], [2.84, 1.97, 8.59], [4.33, 7.21, 3.93], [7.61, 0.19, 3.62], [1.82, 2.69, 5.88], [9.99, 4.63, 2.52], [10.64, 4.42, 5.56], [7.34, 3.95, 0.88], [0.07, 6.62, 4.36], [9.98, 9.19, 4.39], [5.35, 1.31, 2.29], [6.37, 3.82, 9.12], [2.02, 4.79, 2.53], [5.45, 10.31, 10.37], [0.51, 9.13, 0.9], [2.88, 4.23, 10.35], [10.48, 0.86, 5.29], [9.85, 7.58, 2.32], [5.79, 6.35, 6.37], [8.21, 5.8, 4.64]], "Sn": [[2.49, 7.64, 4.88], [9.27, 3.5, 1.0], [5.79, 8.08, 5.32], [2.46, 3.93, 4.39], [4.26, 8.62, 2.53], [10.56, 2.6, 6.38], [5.96, 8.27, 10.58], [4.31, 0.61, 0.74], [6.12, 10.15, 8.2], [3.05, 9.09, 7.9], [5.65, 0.8, 4.16], [10.22, 0.62, 1.03], [9.49, 8.16, 0.42], [4.32, 3.34, 9.09], [0.23, 9.84, 6.02], [7.29, 5.33, 10.18], [3.26, 1.38, 6.7], [1.99, 8.18, 10.74], [0.54, 6.18, 2.39], [9.28, 0.96, 8.69], [2.09, 3.22, 1.11]], "Zn": [[4.98, 6.6, 8.18], [7.73, 5.66, 6.55], [6.87, 2.3, 10.43], [2.19, 5.46, 8.91]]}}, "density": {"method": "The volume that VASP's r²SCAN+rVV10 gave after the learned potential's quench.", "known_error": "It was 4% from the measured density (root mean square) in 45 oxide glasses and dense films.", "g_per_cm3": 6.06}, "thermal_conductivity": {"method": "Calculated by the harmonic theory of Allen and Feldman, in r²SCAN+rVV10 without spin, by our plane-wave PAW DFT code. That relaxed the cell's atoms again at its volume, to 0.003 eV/Å, and found its force constants by perturbation theory, at 500 eV and Γ. They were interpolated to 4×4×4 wavevectors, with the long-ranged forces of the Born charges. A mode's diffusivity sums its couplings to the others by the heat flux, and we gave that sum's delta function a Gaussian's standard deviation of 1.1 meV, which is four spacings of the lower half of the modes. The modes have Bose–Einstein statistics, and the structure is frozen at every temperature. Anharmonicity, the long free paths of sound waves, any electrons' heat and a film's interfaces are left out.", "known_error": "It usually reads low, and it failed its check on films. For about 55 bulk oxide glasses at room temperature, it gave a median 0.8 of the measured value, and 0.65 to 1.1 for eight in ten. About a quarter of those were measured as diffusivities, which we multiplied by our own heat capacities. For 19 oxide and nitride films the median was 0.8 too, but that range was 0.5 to 1.6, and it predicted the changes between one laboratory's films no better than assuming none. In–Zn and In–Ga–Zn oxides read 0.45 to 0.75, and no oxide of Hf or Zr could be checked. Other temperatures are nearly unchecked, and the cold values can be much lower still, as Si₃N₄'s was at 100 K.", "at_300_k_w_per_m_k": 0.838, "along_x_y_and_z_at_300_k_w_per_m_k": [0.789, 0.812, 0.914], "by_temperature_w_per_m_k": {"100 K": 0.443, "150 K": 0.597, "200 K": 0.706, "250 K": 0.783, "300 K": 0.838, "400 K": 0.906, "500 K": 0.943, "600 K": 0.966}}, "dielectric_response": {"method": "Perturbation theory in r²SCAN+rVV10 by our DFT code, on a shifted 2×2×2 mesh, with the ions' part from the harmonic modes at Γ. One soft mode can dominate that part in a cell.", "known_error": "These weren't themselves checked against measurements. In 356 oxide cells both constants were a median 2% above those of a method in VASP, whose static constant erred by about 25% against measured oxides. That one was 1.6 to 1.8 times too high for five of nine films with much La or Zr, and only 0.4 to 0.6 of the four highest measured constants, those of Nb₂O₅, SrTa₂O₆, LaLuO₃ and a bismuth borate.", "electronic_dielectric_constant": 4.03, "static_dielectric_constant": 15.4, "mean_born_charges_e": {"Ga": 3.13, "O": -2.04, "Sn": 4.03, "Zn": 2.19}}, "run_times": ["r²SCAN+rVV10 relaxation, perturbation theory with a field and Allen–Feldman sums in our DFT code (101 atoms): 596 s on 16 vCPUs (AMD EPYC)."]}